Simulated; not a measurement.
{"formula": "WMoB2", "space_group": "Pmc2_1", "property": "relaxed structure and formation energy", "method": {"name": "r²SCAN", "program": "our DFT code", "known_error": "On alloys and other crystals with few anions or none in our tests, it missed measured formation enthalpies by 0.05 eV per atom and volumes by 1.5% on average. Its competing phases and elements may have used any of our builds. Put on one zero, their energies agreed within 0.13 meV per atom in nine of ten, but about one magnetic run in fifty ended in another state."}, "notes": ["A learned potential took the relaxation's first steps, and DFT finished it. No distortion of lower symmetry was looked for, except any that an order of spins or orbitals brings, so the crystal may be unstable against one.", "The values with spin–orbit coupling rest on a further run, with no atom moved. All the others leave it out. In our tests on six compounds, our DFT code and VASP differed by 0.01 eV per atom on average in the coupling's effect on the formation energy.", "The hull is built from a list of measured and predicted phases of these elements, in the same method. Most of those were relaxed by a learned potential and then loosely by DFT, which in a few left the potential's cell as it was.", "In our tests the cohesive energies of 22 transition metals missed by 0.4 eV per atom on average, and a compound carries its elements' errors in proportion.", "The states at the Fermi level are averaged over about 0.1 eV.", "A label such as B1 counts that element's sites, in the structure's order.", "The formation energy is relative to bcc W, bcc Mo and α-rhombohedral B."], "values": {"formation_energy_eV_per_atom": -0.422, "energy_above_hull_meV_per_atom": 37, "cohesive_energy_eV_per_atom": 6.92, "band_gap_eV": 0.0, "states_at_fermi_level_per_eV_per_atom": 0.46, "unenhanced_sommerfeld_coefficient_mJ_per_K2_per_mol_of_atoms": 1.08, "density_g_per_cm3": 12.08, "volume_Å3_per_atom": 10.35, "magnetic_order": "none", "formation_energy_with_spin_orbit_eV_per_atom": -0.41, "band_gap_with_spin_orbit_eV": 0.0, "states_at_fermi_level_with_spin_orbit_per_eV_per_atom": 0.46, "dimensions_of_bonding": 3, "is_polar": true, "nearest_neighbours_Å": {"B–B": 1.83, "W–B": 2.3, "Mo–B": 2.31}, "neighbours": {"W": "7 B at 2.30 to 2.47 Å, 6 Mo (2 at 2.82, 2 at 2.85 and 2 at 2.87 Å) and 4 W (2 at 3.07 and 2 at 3.23 Å)", "Mo": "7 B at 2.31 to 2.46 Å, 6 W (2 at 2.82, 2 at 2.85 and 2 at 2.87 Å) and 4 Mo (2 at 3.07 and 2 at 3.24 Å)", "B1": "2 B at 1.83 Å (114° apart), 4 Mo (2 at 2.31 and 2 at 2.37 Å) and 3 W (1 at 2.33, 1 at 2.37 and 1 at 2.47 Å)", "B2": "2 B at 1.83 Å (114° apart), 4 W (2 at 2.30 and 2 at 2.37 Å) and 3 Mo (1 at 2.33, 1 at 2.37 and 1 at 2.46 Å)"}, "lowest_mixture_of_other_formulas": [{"formula": "WMo3B4", "space_group": "Imm2", "share_of_atoms": 0.5, "formation_energy_eV_per_atom": -0.492, "structure_is_from": "OQMD"}, {"formula": "W3MoB4", "space_group": "Imm2", "share_of_atoms": 0.5, "formation_energy_eV_per_atom": -0.42, "structure_is_from": "OQMD"}], "energy_above_that_mixture_meV_per_atom": 34}, "structure": {"cell": {"a": 3.071, "b": 4.514, "c": 5.976}, "sites": [["W", "2a", 0, 0.1359, 0], ["Mo", "2b", 0.5, 0.3614, 0.3578], ["B", "2a", 0, 0.3514, 0.6462], ["B", "2b", 0.5, 0.1493, 0.7129]], "relaxed_in": "r²SCAN", "before_relaxation": {"source": "a calculated one from the Alexandria database", "space_group": "Pmc2_1", "cell": {"a": 3.075, "b": 4.563, "c": 6.009}, "sites": [["W", "2a", 0, 0.1355, 0], ["Mo", "2b", 0.5, 0.3625, 0.3584], ["B", "2a", 0, 0.3504, 0.6471], ["B", "2b", 0.5, 0.1499, 0.7125]]}}, "notes_on_the_results": {"notes": ["The crystal lies 37 meV per atom above another structure of this formula, one from OQMD in space group I4_1md. That structure has a formation energy of −0.458 eV per atom and 10.3 Å³ per atom, and is listed with 8 atoms in its primitive cell. On its own mesh of k-points, that structure's gap is zero in r²SCAN.", "No lower state came from starting with parallel or opposed spins."]}, "run_times": {"relaxation_and_ground_state": ["The learned potential PET-MAD, first guess at the structure, which DFT may not use (8 atoms): 15 s on 4 vCPUs (AMD EPYC).", "Our DFT code, r²SCAN single point, 10 runs: from 8 s (8 atoms, 108 k-points, spin-polarised) to 30 s (16 atoms, 180 k-points, spin-polarised, light settings) on 4 vCPUs (Intel Xeon), summing to 2.6 min.", "Our DFT code, r²SCAN single point, 2 runs (16 atoms, 192 k-points, spin-polarised, light settings): 11 to 18 s each on 16 vCPUs (Intel Xeon).", "Our DFT code, r²SCAN relaxation, 2 runs (8 atoms): 11 s (432 k-points, 7 steps) and 19 s (1,056 k-points, 5 steps) on 16 vCPUs (Intel Xeon).", "Our DFT code, r²SCAN single point with band energies (8 atoms, 540 k-points, bands at 420 k-points): 10 s on 16 vCPUs (Intel Xeon).", "Our DFT code, r²SCAN single point with density of states (8 atoms, 256 k-points, 2,048-point k-mesh for the density of states): 18 s on 4 vCPUs (Intel Xeon).", "Our DFT code, r²SCAN+SOC single point with density of states (8 atoms, 256 k-points, 2,048-point k-mesh for the density of states): 25 s on 16 vCPUs (Intel Xeon).", "Together these used 38 vCPU-minutes."]}}